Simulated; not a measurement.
{"formula": "Sc4ZrNi", "space_group": "P4/mmm", "property": "magnetic ground state among collinear orders", "method": {"name": "r²SCAN", "program": "dft", "known_error": "On metals of V to Ni other than oxides and halides in our tests, it told rightly whether a magnet has a net moment or is an antiferromagnet in 82 of 96, made strong magnets' net moments 14% too large on average, and gave moments to 13 of 22 that have no magnetic order. Its competing phases and elements may have used any of our builds. Put on one zero, their energies agreed within 0.13 meV per atom in nine of ten, but about one magnetic run in fifty ended in another state."}, "structure": {"cell": {"a": 3.169, "c": 12.979}, "sites": [["Sc", "2g", 0, 0, 0.3826], ["Sc", "2h", 0.5, 0.5, 0.1767], ["Zr", "1a", 0, 0, 0], ["Ni", "1d", 0.5, 0.5, 0.5]], "relaxed_in": "r²SCAN", "starting_structure": "a calculated one from the Alexandria database"}, "values": {"magnetic_order": "none", "kind_of_order_is_decided_in_this_method": true, "net_moment_μB_per_formula_unit": 0.0}, "ground_state": {"method": "r²SCAN", "program": "dft", "energy_above_hull_meV_per_atom": 70}, "notes_on_the_results": {"notes": ["No lower state came from starting with parallel or opposed spins. The first, coarse run had moments, which died in the relaxation."]}}